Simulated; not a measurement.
{"formula": "CsSrGaF6", "space_group": "P312", "property": "effective masses", "method": {"name": "r²SCAN without spin–orbit coupling or phonons, as the bare bands' conductivity masses, averaged over each edge's carriers at 300 K", "program": "The DFT code and BoltzTraP2 26.3.1", "known_error": "We have no test on bands as narrow as its holes', whose masses depend strongly on the functional, and whose real carriers often hop as small polarons, while in our tests the electrons' masses of 12 semiconductors were 8% off HSE06's."}, "notes": ["A carrier's mass is the harmonic mean over directions.", "The distance to the next band is the least at one k-point, among the states within 0.1 eV of the edge.", "A density-of-states mass gives the effective density of states at 300 K, and can lie under the conductivity mass where a band isn't parabolic.", "The remaining notes are on the crystal's structure and ground state.", "The gap of a halide in r²SCAN is typically 25 to 35% too narrow, by our tests."], "structure": {"cell": {"a": 5.936, "c": 6.143}, "sites": [["Cs", "1a", 0, 0, 0], ["Sr", "1d", "1/3", "2/3", 0.5], ["Ga", "1f", "2/3", "1/3", 0.5], ["F", "6l", 0.4112, 0.0622, 0.6769]], "relaxed_in": "r²SCAN", "starting_structure": "a calculated one from the Alexandria database"}, "values": {"electron_mass_mₑ": 0.59, "electron_masses_by_direction_mₑ": {"in the ab plane": 0.6, "along c": 0.57}, "electron_density_of_states_mass_mₑ": 0.58, "effective_density_of_conduction_states_at_300_K_per_cm3": 1.1e+19, "conduction_bottom_at": "Γ", "distance_to_the_next_conduction_band_eV": 2.36, "hole_mass_mₑ": 9.7, "hole_masses_by_direction_mₑ": {"in the ab plane": 11, "along c": 7.4}, "hole_density_of_states_mass_mₑ": 6.0, "effective_density_of_valence_states_at_300_K_per_cm3": 3.7e+20, "valence_top_at": "Γ", "distance_to_the_next_valence_band_eV": 0.04}, "ground_state": {"method": "r²SCAN", "program": "dft", "energy_above_hull_meV_per_atom": 67, "magnetic_order": "none"}, "run_times": {"this_property": ["r²SCAN single point with band energies, 3 runs (9 atoms, 4×4×4 k-mesh): from 15 s (bands at 44 k-points) to 20 s (bands at 50 k-points) on 4 vCPUs (Intel Xeon), summing to 52 s.", "r²SCAN single point with band energies, 2 runs (9 atoms, 4×4×4 k-mesh, bands at 320 k-points): 8 to 21 s each on 16 vCPUs (Intel Xeon).", "BoltzTraP2, band interpolation and Boltzmann transport (9 atoms, 8 bands, 107 irreducible k-points): 5 s on 4 vCPUs (AMD EPYC).", "Together these used 12 vCPU-minutes."]}}